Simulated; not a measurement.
{"formula": "MnPt9Al2", "space_group": "P4/mmm", "property": "Bader charges", "method": {"name": "r²SCAN, with Bader's analysis of the density", "program": "our DFT code", "known_error": "In our tests on over 100 crystals, our DFT code's and VASP's mean charges of an element differed by 0.01 e in the median, and by about 0.3 e at most, in perchlorates, where our DFT code's match a calculation with all the electrons."}, "notes": ["Sites are numbered by element in the order of the structure's list, and are given only where an element's atoms differ by 0.05 e or more.", "A Bader charge is not an oxidation state: in a salt it's usually smaller, and in an alloy it also counts how the atoms share the space.", "Our own script averages the atoms' charges, and gives any maximum of the density on a bond between two like atoms of a non-metal or metalloid to those atoms.", "Electrons between the atoms, as in an electride, count as an atom's unless the density has a maximum there.", "The values leave out spin–orbit coupling.", "The remaining notes are on the crystal's structure and ground state.", "r²SCAN can give a metal moments that are too large, or that the real one lacks, and can choose the wrong order."], "caution": "The crystal's structure or ground state is in some doubt; see the notes after the results.", "structure": {"cell": {"a": 3.899, "c": 11.682}, "sites": [["Mn", "1a", 0, 0, 0], ["Pt", "1c", 0.5, 0.5, 0], ["Pt", "2e", 0, 0.5, 0.5], ["Pt", "2h", 0.5, 0.5, 0.3348], ["Pt", "4i", 0, 0.5, 0.169], ["Al", "2g", 0, 0, 0.3328]], "relaxed_in": "r²SCAN", "starting_structure": "a calculated one from the Alexandria database"}, "values": {"mean_charges_e": {"Mn": 1.12, "Pt": -0.61, "Al": 2.18}, "charges_of_unlike_sites_e": {"Pt1": -0.4, "Pt2": -0.71, "Pt3": -0.7, "Pt4": -0.57}, "mean_basin_volumes_Å3": {"Mn": 9.6, "Pt": 17.5, "Al": 5.1}}, "ground_state": {"method": "r²SCAN", "program": "our DFT code", "energy_above_hull_meV_per_atom": 18, "magnetic_order": "ferromagnetic", "kind_of_order_is_decided_in_this_method": false}, "notes_on_the_results": {"notes": ["The remaining notes are on the crystal's structure and ground state.", "The magnetic order is undecided, since the lowest states are too close to rank with confidence."]}, "run_times": {"this_property": ["Our DFT code, r²SCAN single point with Bader charges (12 atoms, 648 k-points, spin-polarised): 54 s on 16 vCPUs (Intel Xeon)."]}}